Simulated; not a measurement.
{"formula": "YbCl2", "space_group": "Pbca", "property": "phonon spectrum", "method": {"name": "harmonic phonons by finite displacements in r²SCAN", "program": "The DFT code for the forces and phonopy 4.13 for the interpolation, with our own scripts for the force constants and sums", "known_error": "In our tests of r²SCAN on insulators without moments, the highest optical frequency at Γ, without any longitudinal shift, was typically 1.3% from the measured one (91 crystals) and the entropy at 298 K 1.2% (62), with nine in ten within about 6 and 4%, but one soft polar mode was 30% too low."}, "notes": ["The force constants are from frozen waves at 8 distinct wavevectors, on a superlattice that is at least 13 Å across.", "The LO–TO splitting is from Born charges and ε∞ found by perturbation theory with r²SCAN.", "The sums over the modes are given whether or not the crystal survives to each temperature, and leave out anharmonicity and thermal expansion.", "An instability between the calculated wavevectors could be missed, as could a weak one to a uniform strain.", "The Debye temperature is that of a Debye spectrum with the same mean frequency, and can lie far from the usual one, which rests on the sound waves.", "The dispersion's lines are in the reciprocal axes of the conventional cell, and run from Γ up to the wave that doubles the primitive cell. A point with * is interpolated, which is least sure for the lowest branches, and can make a real mode imaginary. At ζ = 0 the longitudinal modes have their shift for that direction.", "Wavevectors q are in the reciprocal axes of the conventional cell.", "The values leave out spin–orbit coupling.", "The remaining notes are on the crystal's structure and ground state.", "r²SCAN binds trivalent Yb too weakly, by about 0.6 eV for each Yb atom beyond its usual error, and divalent YbCl₂ by 0.4, in our tests against measurement.", "r²SCAN puts ytterbium's filled 4f states too high, so the real gap may be much wider than r²SCAN's.", "With spin–orbit coupling a gap in r²SCAN is usually too narrow, so it needn't be nearer the real one than the gap without."], "caution": "The crystal's structure or ground state is in some doubt; see the notes after the results.", "structure": {"cell": {"a": 6.647, "b": 13.002, "c": 6.896}, "sites": [["Yb", "8c", 0.23, 0.1115, 0.0465], ["Cl", "8c", 0.0028, 0.0303, 0.7357], ["Cl", "8c", 0.1479, 0.706, 0.3858]], "relaxed_in": "r²SCAN", "starting_structure": "a calculated one from the Materials Project"}, "values": {"has_imaginary_modes": false, "highest_frequency_cm-1": 249, "optical_frequencies_at_gamma_cm-1": [36, 42, 46, 48, 56, 58, 59, 59, 62, 63, 64, 65, 71, 74, 76, 80, 85, 85, 89, 92, 92, 97, 97, 102, 104, 105, 105, 105, 107, 118, 119, 121, 121, 138, 139, 143, 144, 145, 146, 149, 149, 151, 151, 152, 154, 161, 168, 173, 175, 178, 182, 187, 191, 205, 206, 208, 214, 215, 218, 220, 220, 226, 226, 236, 240, 241, 243, 248, 249], "frequencies_at_zone_boundary_cm-1": {"q = (0, 1/2, 0)": [21, 21, 25, 25, 39, 39, 54, 54, 56, 56, 58, 58, 69, 69, 70, 70, 70, 70, 76, 76, 93, 93, 97, 97, 101, 101, 101, 101, 103, 103, 106, 106, 119, 119, 121, 121, 139, 139, 144, 144, 146, 146, 148, 148, 153, 153, 156, 156, 170, 170, 176, 176, 179, 179, 196, 196, 207, 207, 210, 210, 216, 216, 223, 223, 224, 224, 242, 242, 245, 245, 249, 249], "q = (1/2, 0, 0)": [37, 37, 40, 40, 50, 50, 50, 50, 56, 56, 63, 63, 70, 70, 72, 72, 75, 75, 78, 78, 82, 82, 88, 88, 95, 95, 102, 102, 104, 104, 108, 108, 138, 138, 138, 138, 144, 144, 146, 146, 150, 150, 157, 157, 166, 166, 167, 167, 176, 176, 180, 180, 186, 186, 189, 189, 200, 200, 208, 208, 215, 215, 218, 218, 219, 219, 232, 232, 232, 232, 242, 242], "q = (0, 0, 1/2)": [40, 40, 43, 43, 44, 44, 50, 50, 55, 55, 65, 65, 72, 72, 77, 77, 78, 78, 82, 82, 85, 85, 86, 86, 87, 87, 95, 95, 105, 105, 107, 107, 128, 128, 129, 129, 138, 138, 139, 139, 152, 152, 156, 156, 156, 156, 159, 159, 174, 174, 175, 175, 188, 188, 189, 189, 199, 199, 206, 206, 216, 216, 226, 226, 230, 230, 231, 231, 241, 241, 247, 247], "q = (0, 1/2, 1/2)": [41, 41, 41, 41, 47, 47, 47, 47, 59, 59, 59, 59, 74, 74, 74, 74, 81, 81, 81, 81, 86, 86, 86, 86, 91, 91, 91, 91, 106, 106, 106, 106, 128, 128, 128, 128, 139, 139, 139, 139, 152, 152, 152, 152, 160, 160, 160, 160, 174, 174, 174, 174, 188, 188, 188, 188, 203, 203, 203, 203, 219, 219, 219, 219, 232, 232, 232, 232, 245, 245, 245, 245], "q = (1/2, 1/2, 0)": [42, 42, 42, 42, 49, 49, 49, 49, 57, 57, 57, 57, 72, 72, 72, 72, 78, 78, 78, 78, 85, 85, 85, 85, 98, 98, 98, 98, 106, 106, 106, 106, 138, 138, 138, 138, 148, 148, 148, 148, 151, 151, 151, 151, 164, 164, 164, 164, 181, 181, 181, 181, 186, 186, 186, 186, 205, 205, 205, 205, 212, 212, 212, 212, 227, 227, 227, 227, 239, 239, 239, 239], "q = (1/2, 1/2, 1/2)": [48, 48, 48, 48, 49, 49, 49, 49, 57, 57, 57, 57, 58, 58, 58, 58, 83, 83, 83, 83, 85, 85, 85, 85, 105, 105, 105, 105, 108, 108, 108, 108, 145, 145, 145, 145, 146, 146, 146, 146, 159, 159, 159, 159, 173, 173, 173, 173, 180, 180, 180, 180, 188, 188, 188, 188, 198, 198, 198, 198, 208, 208, 208, 208, 229, 229, 229, 229, 233, 233, 233, 233], "q = (1/2, 0, 1/2)": [49, 49, 49, 49, 50, 50, 50, 50, 52, 52, 52, 52, 64, 64, 64, 64, 81, 81, 81, 81, 86, 86, 86, 86, 104, 104, 104, 104, 109, 109, 109, 109, 144, 144, 144, 144, 147, 147, 147, 147, 158, 158, 158, 158, 174, 174, 174, 174, 179, 179, 179, 179, 188, 188, 188, 188, 197, 197, 197, 197, 209, 209, 209, 209, 226, 226, 226, 226, 235, 235, 235, 235]}, "dispersion_cm-1": {"(ζ, 0, 0)": {"ζ = 0": [0, 0, 0, 36, 42, 46, 48, 56, 58, 59, 59, 62, 63, 64, 65, 74, 75, 76, 80, 85, 86, 89, 92, 93, 97, 97, 102, 104, 105, 105, 105, 107, 118, 119, 121, 127, 138, 139, 143, 144, 145, 146, 149, 151, 151, 152, 154, 161, 168, 173, 175, 178, 182, 187, 190, 200, 205, 207, 208, 214, 215, 218, 220, 222, 226, 227, 236, 240, 241, 243, 248, 249], "ζ = 1/4*": [21, 22, 40, 41, 47, 48, 50, 52, 56, 56, 57, 60, 65, 68, 71, 73, 77, 77, 78, 83, 83, 85, 89, 94, 97, 98, 99, 102, 102, 104, 105, 109, 128, 130, 139, 140, 140, 142, 144, 145, 149, 149, 151, 153, 153, 155, 159, 165, 167, 171, 175, 177, 182, 185, 187, 202, 207, 207, 209, 211, 212, 216, 217, 221, 226, 228, 233, 234, 235, 239, 244, 245], "ζ = 1/2": [37, 37, 40, 40, 50, 50, 50, 50, 56, 56, 63, 63, 70, 70, 72, 72, 75, 75, 78, 78, 82, 82, 88, 88, 95, 95, 102, 102, 104, 104, 108, 108, 138, 138, 138, 138, 144, 144, 146, 146, 150, 150, 157, 157, 166, 166, 167, 167, 176, 176, 180, 180, 186, 186, 189, 189, 200, 200, 208, 208, 215, 215, 218, 218, 219, 219, 232, 232, 232, 232, 242, 242]}, "(0, ζ, 0)": {"ζ = 0": [0, 0, 0, 37, 42, 46, 48, 56, 58, 59, 59, 62, 63, 64, 65, 71, 74, 76, 80, 85, 85, 89, 92, 92, 97, 102, 104, 104, 105, 105, 107, 108, 118, 119, 121, 121, 138, 139, 143, 144, 145, 147, 149, 149, 151, 152, 154, 161, 168, 173, 175, 176, 178, 182, 191, 200, 205, 207, 208, 214, 215, 218, 220, 220, 226, 227, 240, 241, 243, 248, 249, 249], "ζ = 1/4*": [11, 13, 19, 32, 35, 50, 52, 55, 57, 57, 58, 59, 64, 65, 65, 73, 74, 76, 76, 78, 91, 92, 92, 96, 98, 102, 103, 104, 104, 105, 105, 108, 118, 119, 121, 121, 138, 142, 142, 144, 144, 147, 149, 150, 151, 152, 154, 160, 169, 172, 176, 177, 178, 181, 193, 198, 206, 207, 208, 212, 216, 217, 221, 221, 225, 226, 240, 243, 243, 247, 249, 249], "ζ = 1/2": [21, 21, 25, 25, 39, 39, 54, 54, 56, 56, 58, 58, 69, 69, 70, 70, 70, 70, 76, 76, 93, 93, 97, 97, 101, 101, 101, 101, 103, 103, 106, 106, 119, 119, 121, 121, 139, 139, 144, 144, 146, 146, 148, 148, 153, 153, 156, 156, 170, 170, 176, 176, 179, 179, 196, 196, 207, 207, 210, 210, 216, 216, 223, 223, 224, 224, 242, 242, 245, 245, 249, 249]}, "(0, 0, ζ)": {"ζ = 0": [0, 0, 0, 36, 42, 46, 48, 56, 58, 59, 59, 62, 63, 64, 65, 71, 74, 76, 80, 85, 85, 89, 92, 92, 97, 102, 104, 104, 105, 105, 105, 107, 118, 119, 121, 121, 138, 139, 144, 145, 146, 146, 149, 149, 151, 151, 152, 161, 166, 168, 173, 178, 182, 187, 191, 198, 205, 207, 208, 214, 218, 220, 220, 226, 227, 229, 236, 240, 242, 243, 248, 249], "ζ = 1/4*": [21, 24, 40, 41, 44, 48, 51, 55, 55, 55, 57, 62, 65, 66, 73, 73, 74, 77, 80, 83, 84, 86, 89, 91, 93, 99, 99, 99, 105, 105, 105, 108, 122, 123, 128, 128, 138, 139, 139, 144, 147, 149, 149, 152, 153, 154, 154, 165, 171, 171, 171, 177, 184, 185, 190, 198, 202, 203, 205, 212, 216, 219, 223, 226, 226, 229, 234, 241, 241, 242, 245, 249], "ζ = 1/2": [40, 40, 43, 43, 44, 44, 50, 50, 55, 55, 65, 65, 72, 72, 77, 77, 78, 78, 82, 82, 85, 85, 86, 86, 87, 87, 95, 95, 105, 105, 107, 107, 128, 128, 129, 129, 138, 138, 139, 139, 152, 152, 156, 156, 156, 156, 159, 159, 174, 174, 175, 175, 188, 188, 189, 189, 199, 199, 206, 206, 216, 216, 226, 226, 230, 230, 231, 231, 241, 241, 247, 247]}}, "density_of_states": {"bin_width_cm-1": 20, "percent_of_modes": [0, 3, 13, 10, 11, 8, 5, 14, 9, 7, 9, 9, 3]}, "mean_frequency_cm-1": 135, "mean_frequency_by_element_cm-1": {"Yb": 79, "Cl": 163}, "debye_temperature_of_the_mean_frequency_K": 259, "widest_gap_cm-1": 9, "branch_groups": [{"branches": 32, "range_cm-1": [0, 109], "kinetic_energy_percent": {"Yb": 68, "Cl": 32}}, {"branches": 40, "range_cm-1": [118, 249], "kinetic_energy_percent": {"Cl": 94}}], "zero_point_energy_meV_per_atom": 25.1, "vibrational_free_energy_meV_per_atom": {"50 K": 24, "100 K": 18, "200 K": -6, "298 K": -42, "600 K": -195, "1000 K": -458}, "vibrational_entropy_J_per_K_mol_atoms": {"50 K": 6.0, "100 K": 15.8, "200 K": 30.2, "298 K": 39.6, "600 K": 56.6, "1000 K": 69.3}, "isochoric_heat_capacity_J_per_K_mol_atoms": {"50 K": 10.0, "100 K": 18.0, "200 K": 22.8, "298 K": 23.9, "600 K": 24.7, "1000 K": 24.8}, "isochoric_specific_heat_at_298_K_J_per_g_K": 0.294, "mean_on_site_force_constant_N_per_m": {"Yb": 78, "Cl": 62}, "rms_displacement_along_one_axis_at_298_K_Å": {"Yb": 0.112, "Cl": 0.125}, "rms_displacement_along_one_axis_at_0_K_Å": {"Yb": 0.039, "Cl": 0.059}, "rms_displacement_by_axis_at_298_K_Å": {"Yb": {"a": 0.115, "b": 0.114, "c": 0.107}, "Cl": {"a": 0.129, "b": 0.126, "c": 0.12}}}, "measured": ["Measured: heat capacity 82.9 J/(mol K), or 27.6 J/(K·mol of atoms) (298 K).", "Measured: heat capacity 82.9 J/(mol K) (298 K).", "Measured: standard entropy 122.6 J/(mol K) (orthorhombic, 298 K).", "Measured: standard entropy 40.87 J/(K·mol of atoms) (orthorhombic, 298 K)."], "ground_state": {"method": "r²SCAN", "program": "dft", "energy_above_hull_meV_per_atom": 0, "magnetic_order": "none"}, "notes_on_the_results": {"notes": ["The optical frequencies at Γ are without the shift of the longitudinal modes, which takes none above the highest.", "The zone's boundary is listed only where a wave doubles the cell. The softest mode there has 72% of its kinetic energy on Yb and 28% on Cl, and moves the atoms mostly along a.", "The remaining notes are on the crystal's structure and ground state.", "The ground state's band edges weren't searched for again with spin–orbit coupling, so its gap with that may be too wide."]}, "run_times": {"this_property": ["r²SCAN single point, 83 runs: from 21 s (24 atoms, 64 k-points) to 4.9 min (48 atoms, 32 k-points) on 16 vCPUs, summing to 96 min.", "r²SCAN DFPT permittivity and Born charges with their ground state (24 atoms, 48 k-points, 192-point k-mesh for the field's response in a reduced basis): 3.0 min on one H100 GPU.", "phonopy, phonon spectrum and thermal properties from given force constants (24 atoms): 5 s on 4 vCPUs (AMD EPYC).", "phonopy, phonon density of states from given force constants (24 atoms): 3 s on 4 vCPUs (AMD EPYC).", "phonopy, phonon dispersion from given force constants (24 atoms): 2 s on 4 vCPUs (AMD EPYC).", "Together these used 25 vCPU-hours and 3.0 min of an H100."]}}